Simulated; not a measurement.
{"formula": "KBeCl3", "space_group": "C2/m", "property": "band gap under pressure", "method": {"name": "r²SCAN+rVV10, from cells of slightly less and more volume with the shape and atoms relaxed, at 0 K", "program": "dft", "known_error": "In our tests of r²SCAN on nine mostly stiff crystals without moments, the gap's dE/d ln V was on average 1.0 eV from the measured one and its dE/dP 7 meV per GPa, though a soft crystal's error per GPa can be many times that."}, "notes": ["The remaining notes are on the crystal's structure and ground state.", "The gap of a halide in r²SCAN+rVV10 is typically 25 to 35% too narrow, by our tests."], "caution": "Some of these results are doubtful; see the notes after them.", "values": {"gap_slope_with_pressure_meV_per_GPa": null, "gap_slope_with_log_volume_eV": null, "least_direct_gap_slope_with_log_volume_eV": -2.42, "hydrostatic_bulk_modulus_GPa": 18.8}, "structure": {"cell": {"a": 10.739, "b": 8.68, "c": 5.028, "beta": 92.1}, "sites": [["K", "4i", 0.1809, 0, 0.7346], ["Be", "4g", 0, 0.3414, 0], ["Cl", "4i", 0.3988, 0, 0.2132], ["Cl", "8j", 0.1136, 0.2156, 0.23]], "relaxed_in": "r²SCAN+rVV10", "starting_structure": "a calculated one from the Alexandria database"}, "ground_state": {"method": "r²SCAN+rVV10", "program": "dft", "energy_above_hull_meV_per_atom": 0, "band_gap_eV": 6.51, "magnetic_order": "none"}, "notes_on_the_results": {"notes": ["With 2% less and more volume (steps of 0.02 in ln V), and the shape and atoms relaxed, the pressure changes by +0.40 and −0.35 GPa, which is a bulk modulus of 18.8 GPa. Each 1% of volume changes a by 0.45%, b by 0.17% and c by 0.38%, and the angles too.", "The r²SCAN+rVV10 gap changes by +68 meV when squeezed and by −78 meV when stretched. Those make no single slope. The squeezed side alone gives a dE/d ln V of −3.42 eV and the stretched side −3.88, and neither counts as a result.", "The least direct gap changes by +48 meV when squeezed and by −48 meV when stretched, so its dE/d ln V is −2.42 eV and its dE/dP is 128.4 meV per GPa.", "The remaining notes are on the crystal's structure and ground state.", "Learned potentials relaxed some other structures of this formula and put them higher, and DFT didn't calculate them, so one may still be lower."]}, "run_times": {"this_property": ["r²SCAN+rVV10 relaxation in a fixed cell, 9 runs (10 atoms, 180 k-points): from 6 s (1 step) to 17 s (4 steps) on 16 vCPUs, summing to 99 s.", "r²SCAN+rVV10 single point with band energies, 3 runs (10 atoms, 48 k-points, bands at 60 k-points): 5 to 8 s each on 16 vCPUs (Intel Xeon), summing to 20 s.", "Together these used 32 vCPU-minutes."]}}